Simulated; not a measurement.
{"material": "amorphous C₄₃H₂₉N₁₅Si₁₃ at 1.940 g/cm³", "nominal_atomic_percent": {"C": 43.0, "H": 29.0, "N": 15.0, "Si": 13.0}, "how_its_cells_were_made": "Learned potentials (NEPs) cooled 6 melts of about 126 atoms (starting temperature 3700 to 4000 K) at 8.1 to 35 K/ps, at the stated density. Of several coolings of each, the amorphous one of lowest energy was annealed by the learned potential PET-MAD. The amorphous ones were 6 from NEP89. VASP, in r²SCAN+rVV10 without spin, then relaxed each glass's atoms at 0 K. Springs hindered gas molecules from forming while it was hot. The density is an input. So fast a quench leaves far more dangling bonds than a real film has, and the composition may really crystallise or unmix.", "remarks": ["Some of these results are doubtful; see the notes after them."], "cell": "Number 5 of 6. One cell's values scatter about the glass's.", "atoms_in_the_cell": {"C": 53, "H": 35, "N": 19, "Si": 16}, "structure": {"method": "A learned potential's quench, last relaxed in r²SCAN+rVV10 by our DFT code.", "cubic_cell_side_angstrom": 10.59, "positions_angstrom": {"C": [[1.02, 3.07, 6.66], [4.14, 4.04, 5.88], [0.39, 4.28, 1.28], [1.99, 9.09, 7.97], [5.73, 2.16, 5.62], [6.32, 8.16, 3.18], [3.89, 1.69, 3.18], [4.29, 6.81, 2.8], [5.37, 7.52, 7.04], [3.55, 2.1, 4.48], [2.31, 1.76, 4.99], [1.81, 4.37, 6.85], [3.04, 8.03, 8.11], [4.93, 7.97, 3.3], [4.15, 8.92, 4.0], [6.03, 2.38, 9.7], [2.16, 7.62, 3.66], [4.69, 9.77, 7.63], [4.83, 5.55, 2.18], [9.49, 6.46, 2.39], [3.58, 4.9, 1.52], [2.81, 8.72, 4.23], [2.39, 10.39, 7.68], [2.82, 4.72, 5.74], [0.76, 7.3, 3.8], [4.03, 1.22, 8.83], [1.27, 1.36, 4.15], [10.05, 0.57, 5.71], [0.61, 8.93, 8.25], [2.41, 5.6, 2.17], [10.28, 9.84, 7.78], [0.19, 3.04, 5.41], [0.22, 6.38, 2.79], [7.16, 7.21, 2.61], [4.47, 2.85, 5.34], [2.92, 6.73, 2.88], [0.01, 7.84, 4.81], [0.2, 0.2, 6.83], [2.87, 1.18, 2.37], [0.46, 0.75, 1.84], [10.49, 1.65, 4.79], [10.29, 4.16, 4.87], [1.52, 0.64, 7.02], [4.37, 8.47, 7.56], [9.94, 0.04, 2.06], [8.49, 7.22, 3.04], [5.35, 1.3, 9.33], [1.53, 1.07, 2.8], [2.02, 1.91, 6.47], [3.72, 0.15, 8.06], [0.19, 7.91, 9.22], [5.3, 1.8, 2.67], [1.06, 5.43, 2.08]], "H": [[0.97, 7.15, 9.4], [3.57, 5.09, 0.44], [5.52, 0.96, 2.01], [2.25, 9.45, 4.81], [0.53, 8.5, 5.51], [1.19, 3.57, 1.01], [5.17, 7.26, 5.99], [0.02, 8.41, 10.18], [3.11, 0.87, 1.36], [0.59, 1.23, 0.86], [4.66, 9.8, 4.39], [4.86, 4.49, 6.56], [5.87, 0.34, 9.38], [6.3, 2.66, 6.39], [3.56, 3.82, 1.65], [6.74, 9.07, 3.61], [5.5, 1.14, 5.95], [10.28, 3.66, 3.08], [3.17, 7.74, 9.17], [3.29, 1.98, 9.07], [0.14, 5.08, 5.26], [5.4, 2.68, 2.02], [5.33, 6.57, 7.59], [1.11, 5.19, 6.97], [9.85, 10.11, 3.01], [5.58, 3.37, 9.64], [5.67, 10.13, 7.36], [2.69, 7.11, 7.62], [9.75, 1.74, 3.99], [2.97, 5.81, 5.76], [5.17, 4.92, 3.02], [2.35, 4.28, 7.81], [2.96, 2.15, 6.96], [5.05, 7.5, 0.11], [2.37, 4.5, 4.77]], "N": [[7.33, 9.51, 0.95], [8.58, 3.2, 9.09], [7.64, 3.37, 3.65], [8.0, 8.81, 5.89], [8.66, 0.64, 9.9], [7.59, 4.76, 1.09], [5.99, 7.13, 10.58], [9.87, 5.44, 8.11], [8.54, 7.03, 10.41], [8.13, 3.79, 6.5], [8.33, 5.95, 5.34], [7.93, 6.75, 7.79], [0.01, 2.87, 7.77], [7.46, 9.05, 8.72], [9.97, 3.63, 2.1], [10.34, 4.78, 0.05], [7.57, 0.5, 4.21], [8.15, 0.91, 7.18], [7.9, 1.93, 1.24]], "Si": [[9.01, 5.72, 0.76], [9.27, 6.88, 8.88], [8.58, 10.35, 8.47], [8.41, 0.2, 1.01], [6.66, 1.89, 4.01], [10.07, 4.04, 9.04], [7.14, 8.12, 7.28], [8.78, 7.57, 4.87], [8.45, 4.28, 4.83], [8.81, 2.54, 7.5], [7.79, 2.14, 10.13], [6.41, 6.03, 1.3], [8.24, 3.4, 2.02], [8.26, 10.56, 5.58], [8.53, 5.41, 6.98], [7.29, 8.31, 10.38]]}}, "density": {"method": "It's an input.", "g_per_cm3": 1.94}, "pressure": {"method": "The static pressure at that density, in r²SCAN+rVV10 by our DFT code.", "known_error": "It was within 1.5 GPa of VASP's in 19 films. It depends on the quench, and isn't a prediction of a deposited film's stress.", "gpa": 2.0}, "thermal_conductivity": {"method": "Calculated by the harmonic theory of Allen and Feldman, in r²SCAN+rVV10 without spin, by our plane-wave PAW DFT code. That relaxed the cell's atoms again at its volume, to 0.003 eV/Å, and found its force constants by perturbation theory, at 500 eV and the k-point (¼, ¼, ¼). They were interpolated to 4×4×4 wavevectors. The long-ranged forces of the Born charges are left out in this cell, and the levels there are smeared by 0.05 eV. A mode's diffusivity sums its couplings to the others by the heat flux, and we gave that sum's delta function a Gaussian's standard deviation of 2.2 meV, which is four spacings of the lower half of the modes. The modes have Bose–Einstein statistics, and the structure is frozen at every temperature. Anharmonicity, the long free paths of sound waves, any electrons' heat and a film's interfaces are left out.", "known_error": "It failed its check, and can read far too low. For 17 films of silicon nitride, silicon and carbon at room temperature, it gave a median 0.7 of the measured value, and 0.4 to 1.0 for eight in ten. It told them apart no better than one constant does. Hydrogenated silicon came out at a third of the measured value, and a bulk diamond-like carbon at under a tenth. Three carbon films read 0.8 to 1.5 at room temperature, and 0.4 to 0.9 at 100 K.", "at_300_k_w_per_m_k": 0.858, "along_x_y_and_z_at_300_k_w_per_m_k": [1.23, 0.639, 0.699], "by_temperature_w_per_m_k": {"100 K": 0.349, "150 K": 0.53, "200 K": 0.671, "250 K": 0.777, "300 K": 0.858, "400 K": 0.966, "500 K": 1.03, "600 K": 1.08}, "notes_on_the_results": {"cautions": ["Its response to a field was very uneven, or off by over 10% by the program's estimate, so it was run again without the field."]}}, "notes_on_the_results": {"remarks": ["The cells together hold free molecules, which a real film might lose: 1 C2H6."]}, "run_times": ["r²SCAN+rVV10 relaxation, perturbation theory with a field and Allen–Feldman sums in our DFT code (123 atoms): 827 s on 16 vCPUs (AMD EPYC).", "r²SCAN+rVV10 relaxation, perturbation theory and Allen–Feldman sums in our DFT code (123 atoms): 549 s on 16 vCPUs (AMD EPYC)."]}